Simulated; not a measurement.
{"material": "amorphous Ca₀.₉Ti₀.₁O₁.₁ on 4H-SiC", "family": "amorphous insulators on GaN and silicon carbide", "design": {"channel": "4H-SiC", "host": "Ca", "guest": "Ti", "share": 0.1, "nitrogen": 0}, "what": "one periodic stack of amorphous Ca₀.₉Ti₀.₁O₁.₁ and 4H-SiC(0001), with two interfaces", "formula": "Ca44Ti5C120H24O66Si120", "method": "Quenched from the melt with the learned potential PET-MAD, and partly relaxed in r²SCAN with the channel's inner planes held. The barriers use this stack's line-up, HSE06 edges for the channel, and dielectric-dependent PBE0 edges for the vibrating glass. The channel is two mirrored halves, whose backs are capped with hydrogen and face each other across a gap.", "check_against_measurements": {"summary": "Barriers for holes were compared with 18 photoemission values from three groups, mostly of simple oxides on GaN. A change of insulator within one group's values was 0.63 eV off, against 1.03 eV for predicting no change, but among the metal oxides alone it was hardly better than predicting no change. Barriers for electrons failed the same check (1.6 eV off, no better than no change), and oxynitrides, the interface's own dipole and the other properties are unchecked.", "properties": {"barrier for holes": {"bar": "missed, with an error in a change of 0.63 eV, where 0.5 was allowed and predicting no change gives 1.03", "least_change_taken_as_resolved": "0.65 eV"}}, "failed": {"barrier for electrons": "an error in a change of 1.63 eV, against a bar of 0.50 and 1.60 for predicting no change"}}, "known_limit": "Against 12 measured cases on GaN and SiC, ten of this method's conduction edges were within about 0.8 eV, as often high as low. MgO's was about 3 eV too low, and that of an oxide of Al and Ti 1.5 eV too high. So a change in the barrier for electrons between insulators was no better than predicting none.", "caveats": ["By our own rule, a cell is partly crystallised if its cations' strongest Bragg peak is over half a perfect crystal's. Glassy ones have 0.15 to 0.4 of it, and some lie between.", "The hybrid's gaps of these glasses can miss those of real films by about 2 eV either way. Silica's is 9.9 eV against a measured 8.9 (Afanas'ev and Stesmans, 2000), and MgO's barriers on GaN are 2.3 eV for holes and 0.1 for electrons, against a measured 1.2 and 2.8 (Supardan and colleagues, 2019)."], "quench_ps": 14.1, "partly_crystallised": false, "strongest_bragg_peak_of_the_cations": 0.394, "barriers_ev": {"electrons": -0.523, "holes": 2.523}, "r2scan_gap_at_one_k_point_ev": 1.043, "largest_force_left_ev_angstrom": 0.068, "structure_from_learned_potential": {"lattice_angstrom": [[9.228, 5.328, 0.0], [-9.228, 5.328, 0.0], [0.0, 0.0, 53.297]], "sites_fractional": [["Si", 0.9967, 0.4972, 0.5149], ["Si", 0.1684, 0.8368, 0.5153], ["Si", 0.0043, 0.006, 0.5147], ["Si", 0.1709, 0.3357, 0.5158], ["Si", 0.3306, 0.668, 0.5145], ["Si", 0.3343, 0.165, 0.5147], ["Si", 0.4995, 0.5018, 0.5148], ["Si", 0.6635, 0.8284, 0.5126], ["Si", 0.5082, 0.0015, 0.5133], ["Si", 0.665, 0.3374, 0.5147], ["Si", 0.8398, 0.6739, 0.5145], ["Si", 0.833, 0.1662, 0.5145], ["C", 0.1635, 0.6669, 0.503], ["C", 0.3374, 0.9997, 0.5028], ["C", 0.17, 0.1699, 0.5025], ["C", 0.334, 0.5025, 0.5028], ["C", 0.4992, 0.8317, 0.5015], ["C", 0.4984, 0.3346, 0.5026], ["C", 0.6682, 0.6653, 0.5023], ["C", 0.8321, 0.9993, 0.5027], ["C", 0.6704, 0.172, 0.5023], ["C", 0.8336, 0.5028, 0.5027], ["C", 0.0044, 0.839, 0.5024], ["C", 0.0011, 0.3319, 0.5033], ["Si", 0.1657, 0.6667, 0.4674], ["Si", 0.3337, 0.9997, 0.4673], ["Si", 0.1675, 0.1675, 0.4673], ["Si", 0.3332, 0.5, 0.4674], ["Si", 0.4994, 0.8327, 0.4666], ["Si", 0.4994, 0.3336, 0.4673], ["Si", 0.6668, 0.6659, 0.467], ["Si", 0.8333, 0.0001, 0.4671], ["Si", 0.6676, 0.168, 0.467], ["Si", 0.8334, 0.5006, 0.4673], ["Si", 0.0011, 0.8344, 0.4672], ["Si", 0.0002, 0.3329, 0.4675], ["C", 0.1667, 0.5, 0.4552], ["C", 0.3333, 0.8333, 0.4552], ["C", 0.1667, 1.0, 0.4552], ["C", 0.3333, 0.3333, 0.4552], ["C", 0.5, 0.6667, 0.4552], ["C", 0.5, 0.1667, 0.4552], ["C", 0.6667, 0.5, 0.4552], ["C", 0.8333, 0.8333, 0.4552], ["C", 0.6667, 1.0, 0.4552], ["C", 0.8333, 0.3333, 0.4552], ["C", 0.0, 0.6667, 0.4552], ["C", 0.0, 0.1667, 0.4552], ["Si", 0.1667, 0.5, 0.4197], ["Si", 0.3333, 0.8333, 0.4197], ["Si", 0.1667, 1.0, 0.4197], ["Si", 0.3333, 0.3333, 0.4197], ["Si", 0.5, 0.6667, 0.4197], ["Si", 0.5, 0.1667, 0.4197], ["Si", 0.6667, 0.5, 0.4197], ["Si", 0.8333, 0.8333, 0.4197], ["Si", 0.6667, 1.0, 0.4197], ["Si", 0.8333, 0.3333, 0.4197], ["Si", 0.0, 0.6667, 0.4197], ["Si", 0.0, 0.1667, 0.4197], ["C", 0.1667, 0.6667, 0.4079], ["C", 0.3333, 0.0, 0.4079], ["C", 0.1667, 0.1667, 0.4079], ["C", 0.3333, 0.5, 0.4079], ["C", 0.5, 0.8333, 0.4079], ["C", 0.5, 0.3333, 0.4079], ["C", 0.6667, 0.6667, 0.4079], ["C", 0.8333, 0.0, 0.4079], ["C", 0.6667, 0.1667, 0.4079], ["C", 0.8333, 0.5, 0.4079], ["C", 0.0, 0.8333, 0.4079], ["C", 0.0, 0.3333, 0.4079], ["Si", 0.1667, 0.6667, 0.3724], ["Si", 0.3333, 0.0, 0.3724], ["Si", 0.1667, 0.1667, 0.3724], ["Si", 0.3333, 0.5, 0.3724], ["Si", 0.5, 0.8333, 0.3724], ["Si", 0.5, 0.3333, 0.3724], ["Si", 0.6667, 0.6667, 0.3724], ["Si", 0.8333, 0.0, 0.3724], ["Si", 0.6667, 0.1667, 0.3724], ["Si", 0.8333, 0.5, 0.3724], ["Si", 0.0, 0.8333, 0.3724], ["Si", 0.0, 0.3333, 0.3724], ["C", 1.0, 0.5, 0.3607], ["C", 0.1667, 0.8333, 0.3607], ["C", 0.0, 0.0, 0.3607], ["C", 0.1667, 0.3333, 0.3607], ["C", 0.3333, 0.6667, 0.3607], ["C", 0.3333, 0.1667, 0.3607], ["C", 0.5, 0.5, 0.3607], ["C", 0.6667, 0.8333, 0.3607], ["C", 0.5, 1.0, 0.3607], ["C", 0.6667, 0.3333, 0.3607], ["C", 0.8333, 0.6667, 0.3607], ["C", 0.8333, 0.1667, 0.3607], ["Si", 1.0, 0.5, 0.3252], ["Si", 0.1667, 0.8333, 0.3252], ["Si", 0.0, 0.0, 0.3252], ["Si", 0.1667, 0.3333, 0.3252], ["Si", 0.3333, 0.6667, 0.3252], ["Si", 0.3333, 0.1667, 0.3252], ["Si", 0.5, 0.5, 0.3252], ["Si", 0.6667, 0.8333, 0.3252], ["Si", 0.5, 1.0, 0.3252], ["Si", 0.6667, 0.3333, 0.3252], ["Si", 0.8333, 0.6667, 0.3252], ["Si", 0.8333, 0.1667, 0.3252], ["C", 0.1667, 0.6667, 0.3134], ["C", 0.3333, 0.0, 0.3134], ["C", 0.1667, 0.1667, 0.3134], ["C", 0.3333, 0.5, 0.3134], ["C", 0.5, 0.8333, 0.3134], ["C", 0.5, 0.3333, 0.3134], ["C", 0.6667, 0.6667, 0.3134], ["C", 0.8333, 0.0, 0.3134], ["C", 0.6667, 0.1667, 0.3134], ["C", 0.8333, 0.5, 0.3134], ["C", 0.0, 0.8333, 0.3134], ["C", 0.0, 0.3333, 0.3134], ["H", 0.1667, 0.6667, 0.2933], ["H", 0.3333, 0.0, 0.2933], ["H", 0.1667, 0.1667, 0.2933], ["H", 0.3333, 0.5, 0.2933], ["H", 0.5, 0.8333, 0.2933], ["H", 0.5, 0.3333, 0.2933], ["H", 0.6667, 0.6667, 0.2933], ["H", 0.8333, 0.0, 0.2933], ["H", 0.6667, 0.1667, 0.2933], ["H", 0.8333, 0.5, 0.2933], ["H", 0.0, 0.8333, 0.2933], ["H", 0.0, 0.3333, 0.2933], ["Si", 0.0036, 0.5037, 0.9991], ["Si", 0.1721, 0.8342, 0.9984], ["Si", 0.9985, 0.0071, 0.9991], ["Si", 0.1712, 0.3423, 0.0002], ["Si", 0.337, 0.6701, 0.0003], ["Si", 0.3247, 0.1627, 0.9991], ["Si", 0.4983, 0.498, 0.9997], ["Si", 0.6671, 0.841, 0.0003], ["Si", 0.5039, 0.009, 0.999], ["Si", 0.6641, 0.3365, 0.9985], ["Si", 0.8362, 0.6711, 0.0066], ["Si", 0.8373, 0.1718, 0.9996], ["C", 0.1683, 0.6682, 0.0115], ["C", 0.3332, 0.001, 0.0116], ["C", 0.1642, 0.171, 0.012], ["C", 0.3384, 0.5049, 0.0124], ["C", 0.5008, 0.8388, 0.0119], ["C", 0.4972, 0.3325, 0.0111], ["C", 0.6664, 0.6686, 0.011], ["C", 0.8332, 0.003, 0.0122], ["C", 0.6703, 0.174, 0.0114], ["C", 0.8343, 0.5022, 0.0113], ["C", 0.004, 0.8387, 0.0109], ["C", 0.0029, 0.339, 0.0118], ["Si", 0.1674, 0.667, 0.0469], ["Si", 0.3336, 0.0, 0.0467], ["Si", 0.1661, 0.1677, 0.047], ["Si", 0.334, 0.5003, 0.0474], ["Si", 0.5, 0.835, 0.0471], ["Si", 0.4987, 0.3322, 0.0467], ["Si", 0.6657, 0.6668, 0.0477], ["Si", 0.8334, 0.0013, 0.0472], ["Si", 0.6668, 0.1677, 0.0467], ["Si", 0.8335, 0.4991, 0.0476], ["Si", 0.002, 0.8353, 0.0474], ["Si", 0.0007, 0.3343, 0.047], ["C", 0.1667, 0.5, 0.059], ["C", 0.3333, 0.8333, 0.059], ["C", 0.1667, 1.0, 0.059], ["C", 0.3333, 0.3333, 0.059], ["C", 0.5, 0.6667, 0.059], ["C", 0.5, 0.1667, 0.059], ["C", 0.6667, 0.5, 0.059], ["C", 0.8333, 0.8333, 0.059], ["C", 0.6667, 1.0, 0.059], ["C", 0.8333, 0.3333, 0.059], ["C", 0.0, 0.6667, 0.059], ["C", 0.0, 0.1667, 0.059], ["Si", 0.1667, 0.5, 0.0945], ["Si", 0.3333, 0.8333, 0.0945], ["Si", 0.1667, 1.0, 0.0945], ["Si", 0.3333, 0.3333, 0.0945], ["Si", 0.5, 0.6667, 0.0945], ["Si", 0.5, 0.1667, 0.0945], ["Si", 0.6667, 0.5, 0.0945], ["Si", 0.8333, 0.8333, 0.0945], ["Si", 0.6667, 1.0, 0.0945], ["Si", 0.8333, 0.3333, 0.0945], ["Si", 0.0, 0.6667, 0.0945], ["Si", 0.0, 0.1667, 0.0945], ["C", 0.1667, 0.6667, 0.1063], ["C", 0.3333, 0.0, 0.1063], ["C", 0.1667, 0.1667, 0.1063], ["C", 0.3333, 0.5, 0.1063], ["C", 0.5, 0.8333, 0.1063], ["C", 0.5, 0.3333, 0.1063], ["C", 0.6667, 0.6667, 0.1063], ["C", 0.8333, 0.0, 0.1063], ["C", 0.6667, 0.1667, 0.1063], ["C", 0.8333, 0.5, 0.1063], ["C", 0.0, 0.8333, 0.1063], ["C", 0.0, 0.3333, 0.1063], ["Si", 0.1667, 0.6667, 0.1417], ["Si", 0.3333, 0.0, 0.1417], ["Si", 0.1667, 0.1667, 0.1417], ["Si", 0.3333, 0.5, 0.1417], ["Si", 0.5, 0.8333, 0.1417], ["Si", 0.5, 0.3333, 0.1417], ["Si", 0.6667, 0.6667, 0.1417], ["Si", 0.8333, 0.0, 0.1417], ["Si", 0.6667, 0.1667, 0.1417], ["Si", 0.8333, 0.5, 0.1417], ["Si", 0.0, 0.8333, 0.1417], ["Si", 0.0, 0.3333, 0.1417], ["C", 1.0, 0.5, 0.1534], ["C", 0.1667, 0.8333, 0.1534], ["C", 0.0, 0.0, 0.1534], ["C", 0.1667, 0.3333, 0.1534], ["C", 0.3333, 0.6667, 0.1534], ["C", 0.3333, 0.1667, 0.1534], ["C", 0.5, 0.5, 0.1534], ["C", 0.6667, 0.8333, 0.1534], ["C", 0.5, 1.0, 0.1534], ["C", 0.6667, 0.3333, 0.1534], ["C", 0.8333, 0.6667, 0.1534], ["C", 0.8333, 0.1667, 0.1534], ["Si", 1.0, 0.5, 0.189], ["Si", 0.1667, 0.8333, 0.189], ["Si", 0.0, 0.0, 0.189], ["Si", 0.1667, 0.3333, 0.189], ["Si", 0.3333, 0.6667, 0.189], ["Si", 0.3333, 0.1667, 0.189], ["Si", 0.5, 0.5, 0.189], ["Si", 0.6667, 0.8333, 0.189], ["Si", 0.5, 1.0, 0.189], ["Si", 0.6667, 0.3333, 0.189], ["Si", 0.8333, 0.6667, 0.189], ["Si", 0.8333, 0.1667, 0.189], ["C", 0.1667, 0.6667, 0.2008], ["C", 0.3333, 0.0, 0.2008], ["C", 0.1667, 0.1667, 0.2008], ["C", 0.3333, 0.5, 0.2008], ["C", 0.5, 0.8333, 0.2008], ["C", 0.5, 0.3333, 0.2008], ["C", 0.6667, 0.6667, 0.2008], ["C", 0.8333, 0.0, 0.2008], ["C", 0.6667, 0.1667, 0.2008], ["C", 0.8333, 0.5, 0.2008], ["C", 0.0, 0.8333, 0.2008], ["C", 0.0, 0.3333, 0.2008], ["H", 0.1667, 0.6667, 0.2209], ["H", 0.3333, 0.0, 0.2209], ["H", 0.1667, 0.1667, 0.2209], ["H", 0.3333, 0.5, 0.2209], ["H", 0.5, 0.8333, 0.2209], ["H", 0.5, 0.3333, 0.2209], ["H", 0.6667, 0.6667, 0.2209], ["H", 0.8333, 0.0, 0.2209], ["H", 0.6667, 0.1667, 0.2209], ["H", 0.8333, 0.5, 0.2209], ["H", 0.0, 0.8333, 0.2209], ["H", 0.0, 0.3333, 0.2209], ["Ca", 0.3908, 0.0166, 0.569], ["Ca", 0.7329, 0.8149, 0.6185], ["Ca", 0.2797, 0.1061, 0.6213], ["O", 0.2054, 0.8534, 0.6009], ["Ca", 0.5218, 0.1168, 0.8887], ["O", 0.4248, 0.2876, 0.6487], ["Ca", 0.1405, 0.5271, 0.751], ["Ca", 0.9378, 0.215, 0.8855], ["Ca", 0.8232, 0.4431, 0.8856], ["Ca", 0.2049, 0.5461, 0.6751], ["O", 0.9939, 0.0078, 0.9691], ["O", 0.8167, 0.9516, 0.5837], ["O", 0.1808, 0.3376, 0.5464], ["O", 0.3961, 0.8982, 0.6938], ["O", 0.4965, 0.4988, 0.9682], ["O", 0.7406, 0.2098, 0.8668], ["Ca", 0.9981, 0.8683, 0.5714], ["O", 0.0125, 0.0719, 0.9071], ["O", 0.9815, 0.9229, 0.6241], ["O", 0.5143, 0.0229, 0.9689], ["O", 0.9597, 0.6276, 0.9204], ["O", 0.8245, 0.1528, 0.5464], ["O", 0.3361, 0.1554, 0.5451], ["O", 0.0106, 0.0214, 0.5448], ["Ca", 0.6355, 0.2275, 0.8317], ["O", 0.2027, 0.7464, 0.7541], ["Ca", 0.6376, 0.4081, 0.6218], ["O", 0.0248, 0.3569, 0.6557], ["Ca", 0.1978, 0.7879, 0.715], ["O", 0.7632, 0.4776, 0.8226], ["O", 0.4477, 0.2227, 0.8557], ["O", 0.8515, 0.6927, 0.545], ["O", 0.2209, 0.6216, 0.9223], ["Ca", 0.9627, 0.1336, 0.6346], ["Ca", 0.6367, 0.0789, 0.6174], ["O", 0.1726, 0.8255, 0.9682], ["Ca", 0.569, 0.4858, 0.8488], ["O", 0.4926, 0.6675, 0.9273], ["Ca", 0.3493, 0.3189, 0.5697], ["O", 0.0907, 0.9029, 0.8689], ["Ti", 0.3584, 0.5177, 0.949], ["Ca", 0.5721, 0.4643, 0.6761], ["O", 0.7233, 0.9723, 0.6439], ["Ca", 0.2931, 0.7989, 0.7922], ["O", 0.3242, 0.6728, 0.5449], ["O", 0.8524, 0.1771, 0.9697], ["O", 0.1311, 0.5249, 0.7939], ["Ca", 0.3169, 0.5301, 0.8909], ["O", 0.7598, 0.6163, 0.8727], ["O", 0.0563, 0.5717, 0.8657], ["Ca", 0.5306, 0.8419, 0.6691], ["Ca", 0.1806, 0.7757, 0.8906], ["Ca", 0.7282, 0.5409, 0.9382], ["O", 0.6655, 0.3539, 0.9682], ["Ca", 0.4637, 0.112, 0.6751], ["O", 0.7987, 0.7799, 0.9295], ["Ca", 0.8672, 0.4243, 0.6807], ["O", 0.9967, 0.5065, 0.9687], ["O", 0.986, 0.483, 0.5453], ["O", 0.4724, 0.9754, 0.8175], ["O", 0.4352, 0.5965, 0.6648], ["O", 0.3112, 0.0201, 0.9177], ["Ca", 0.3565, 0.4555, 0.6287], ["O", 0.3067, 0.3794, 0.9249], ["Ca", 0.0995, 0.9376, 0.9417], ["Ca", 0.6917, 0.534, 0.5685], ["O", 0.5391, 0.0031, 0.5434], ["Ca", 0.0205, 0.453, 0.6197], ["O", 0.0793, 0.5451, 0.7088], ["Ca", 0.4281, 0.2454, 0.9376], ["O", 0.8759, 0.2356, 0.6031], ["O", 0.5074, 0.1961, 0.5998], ["O", 0.9451, 0.3469, 0.9209], ["Ca", 0.3665, 0.8547, 0.9431], ["O", 0.3853, 0.8964, 0.8708], ["O", 0.661, 0.8372, 0.9701], ["O", 0.1589, 0.3279, 0.8686], ["O", 0.6375, 0.329, 0.9155], ["O", 0.5452, 0.9026, 0.5882], ["O", 0.3426, 0.6646, 0.9697], ["Ca", 0.9515, 0.686, 0.846], ["Ti", 0.038, 0.5282, 0.9345], ["Ca", 0.0295, 0.197, 0.9434], ["O", 0.8699, 0.5333, 0.599], ["Ca", 0.4583, 0.6586, 0.5736], ["O", 0.2986, 0.1464, 0.9696], ["Ca", 0.1457, 0.6559, 0.5681], ["O", 0.1704, 0.8438, 0.5463], ["O", 0.5598, 0.5594, 0.6027], ["Ca", 0.1741, 0.4944, 0.8391], ["Ca", 0.0139, 0.1838, 0.5736], ["O", 0.7819, 0.5488, 0.6548], ["O", 0.6385, 0.3078, 0.6905], ["Ti", 0.665, 0.8321, 0.9362], ["O", 0.6604, 0.9816, 0.9212], ["Ca", 0.5184, 0.8538, 0.8473], ["Ca", 0.2093, 0.1492, 0.8828], ["Ti", 0.6871, 0.9683, 0.5635], ["Ca", 0.8105, 0.3302, 0.5705], ["O", 0.6465, 0.8146, 0.5439], ["Ca", 0.2871, 0.9764, 0.8403], ["O", 0.6598, 0.345, 0.5451], ["Ti", 0.2881, 0.782, 0.6221], ["O", 0.1907, 0.3707, 0.9698], ["O", 0.1487, 0.6782, 0.6452], ["O", 0.1136, 0.7853, 0.8143], ["O", 0.5011, 0.5091, 0.5458], ["O", 0.1991, 0.2508, 0.605], ["Ca", 0.7067, 0.1954, 0.9433], ["O", 0.4268, 0.9379, 0.6397], ["Ca", 0.957, 0.5817, 0.796], ["Ca", 0.8858, 0.8375, 0.8908], ["Ca", 0.966, 0.7133, 0.6316], ["O", 0.4246, 0.6109, 0.8515], ["O", 0.2735, 0.6181, 0.6052]]}, "structure_after_r2scan": {"lattice_angstrom": [[9.228, 5.328, 0.0], [-9.228, 5.328, 0.0], [0.0, 0.0, 53.297]], "sites_fractional": [["Si", 0.9953, 0.4945, 0.5146], ["Si", 0.1672, 0.8345, 0.5149], ["Si", 0.0044, 0.0046, 0.5142], ["Si", 0.171, 0.3347, 0.5155], ["Si", 0.3302, 0.6671, 0.5141], ["Si", 0.3337, 0.1634, 0.5144], ["Si", 0.4989, 0.5001, 0.5143], ["Si", 0.6633, 0.8267, 0.5122], ["Si", 0.5087, 0.0002, 0.5134], ["Si", 0.6639, 0.3355, 0.5144], ["Si", 0.8389, 0.6717, 0.5141], ["Si", 0.833, 0.1641, 0.514], ["C", 0.1625, 0.6648, 0.5029], ["C", 0.3374, 0.9981, 0.503], ["C", 0.1699, 0.1689, 0.5024], ["C", 0.3337, 0.5018, 0.5027], ["C", 0.4992, 0.8309, 0.5016], ["C", 0.4977, 0.3329, 0.5025], ["C", 0.6678, 0.6638, 0.5022], ["C", 0.8319, 0.9974, 0.5026], ["C", 0.6701, 0.1705, 0.5024], ["C", 0.8329, 0.5009, 0.5026], ["C", 0.0036, 0.8374, 0.5023], ["C", 0.001, 0.3304, 0.5032], ["Si", 0.1654, 0.6662, 0.4673], ["Si", 0.3339, 0.9994, 0.4673], ["Si", 0.1676, 0.1674, 0.4672], ["Si", 0.3331, 0.4999, 0.4672], ["Si", 0.4993, 0.8326, 0.4666], ["Si", 0.4992, 0.3333, 0.4671], ["Si", 0.6667, 0.6656, 0.4668], ["Si", 0.8333, 0.9997, 0.4669], ["Si", 0.6675, 0.1678, 0.467], ["Si", 0.8332, 0.5002, 0.4672], ["Si", 0.0009, 0.8341, 0.4671], ["Si", 0.0002, 0.3326, 0.4674], ["C", 0.1667, 0.5, 0.4552], ["C", 0.3333, 0.8333, 0.4552], ["C", 0.1667, 1.0, 0.4552], ["C", 0.3333, 0.3333, 0.4552], ["C", 0.5, 0.6667, 0.4552], ["C", 0.5, 0.1667, 0.4552], ["C", 0.6667, 0.5, 0.4552], ["C", 0.8333, 0.8333, 0.4552], ["C", 0.6667, 1.0, 0.4552], ["C", 0.8333, 0.3333, 0.4552], ["C", 0.0, 0.6667, 0.4552], ["C", 0.0, 0.1667, 0.4552], ["Si", 0.1667, 0.5, 0.4197], ["Si", 0.3333, 0.8333, 0.4197], ["Si", 0.1667, 1.0, 0.4197], ["Si", 0.3333, 0.3333, 0.4197], ["Si", 0.5, 0.6667, 0.4197], ["Si", 0.5, 0.1667, 0.4197], ["Si", 0.6667, 0.5, 0.4197], ["Si", 0.8333, 0.8333, 0.4197], ["Si", 0.6667, 1.0, 0.4197], ["Si", 0.8333, 0.3333, 0.4197], ["Si", 0.0, 0.6667, 0.4197], ["Si", 0.0, 0.1667, 0.4197], ["C", 0.1667, 0.6667, 0.4079], ["C", 0.3333, 0.0, 0.4079], ["C", 0.1667, 0.1667, 0.4079], ["C", 0.3333, 0.5, 0.4079], ["C", 0.5, 0.8333, 0.4079], ["C", 0.5, 0.3333, 0.4079], ["C", 0.6667, 0.6667, 0.4079], ["C", 0.8333, 0.0, 0.4079], ["C", 0.6667, 0.1667, 0.4079], ["C", 0.8333, 0.5, 0.4079], ["C", 0.0, 0.8333, 0.4079], ["C", 0.0, 0.3333, 0.4079], ["Si", 0.1667, 0.6667, 0.3724], ["Si", 0.3333, 0.0, 0.3724], ["Si", 0.1667, 0.1667, 0.3724], ["Si", 0.3333, 0.5, 0.3724], ["Si", 0.5, 0.8333, 0.3724], ["Si", 0.5, 0.3333, 0.3724], ["Si", 0.6667, 0.6667, 0.3724], ["Si", 0.8333, 0.0, 0.3724], ["Si", 0.6667, 0.1667, 0.3724], ["Si", 0.8333, 0.5, 0.3724], ["Si", 0.0, 0.8333, 0.3724], ["Si", 0.0, 0.3333, 0.3724], ["C", 1.0, 0.5, 0.3607], ["C", 0.1667, 0.8333, 0.3607], ["C", 0.0, 0.0, 0.3607], ["C", 0.1667, 0.3333, 0.3607], ["C", 0.3333, 0.6667, 0.3607], ["C", 0.3333, 0.1667, 0.3607], ["C", 0.5, 0.5, 0.3607], ["C", 0.6667, 0.8333, 0.3607], ["C", 0.5, 1.0, 0.3607], ["C", 0.6667, 0.3333, 0.3607], ["C", 0.8333, 0.6667, 0.3607], ["C", 0.8333, 0.1667, 0.3607], ["Si", 1.0, 0.5, 0.3252], ["Si", 0.1667, 0.8333, 0.3252], ["Si", 0.0, 0.0, 0.3252], ["Si", 0.1667, 0.3333, 0.3252], ["Si", 0.3333, 0.6667, 0.3252], ["Si", 0.3333, 0.1667, 0.3252], ["Si", 0.5, 0.5, 0.3252], ["Si", 0.6667, 0.8333, 0.3252], ["Si", 0.5, 1.0, 0.3252], ["Si", 0.6667, 0.3333, 0.3252], ["Si", 0.8333, 0.6667, 0.3252], ["Si", 0.8333, 0.1667, 0.3252], ["C", 0.1667, 0.6667, 0.3134], ["C", 0.3333, 0.0, 0.3134], ["C", 0.1667, 0.1667, 0.3134], ["C", 0.3333, 0.5, 0.3134], ["C", 0.5, 0.8333, 0.3134], ["C", 0.5, 0.3333, 0.3134], ["C", 0.6667, 0.6667, 0.3134], ["C", 0.8333, 0.0, 0.3134], ["C", 0.6667, 0.1667, 0.3134], ["C", 0.8333, 0.5, 0.3134], ["C", 0.0, 0.8333, 0.3134], ["C", 0.0, 0.3333, 0.3134], ["H", 0.1667, 0.6667, 0.2933], ["H", 0.3333, 0.0, 0.2933], ["H", 0.1667, 0.1667, 0.2933], ["H", 0.3333, 0.5, 0.2933], ["H", 0.5, 0.8333, 0.2933], ["H", 0.5, 0.3333, 0.2933], ["H", 0.6667, 0.6667, 0.2933], ["H", 0.8333, 0.0, 0.2933], ["H", 0.6667, 0.1667, 0.2933], ["H", 0.8333, 0.5, 0.2933], ["H", 0.0, 0.8333, 0.2933], ["H", 0.0, 0.3333, 0.2933], ["Si", 0.0001, 0.4995, 0.9994], ["Si", 0.1694, 0.8295, 0.9989], ["Si", 0.9957, 0.0015, 0.9996], ["Si", 0.1688, 0.3382, 1.0], ["Si", 0.3335, 0.6646, 0.0008], ["Si", 0.3229, 0.159, 0.9989], ["Si", 0.4967, 0.4953, 0.9996], ["Si", 0.6656, 0.8379, 0.0004], ["Si", 0.5008, 0.0026, 0.9989], ["Si", 0.6609, 0.3304, 0.9987], ["Si", 0.8343, 0.6681, 0.0067], ["Si", 0.8361, 0.1679, 0.9998], ["C", 0.1655, 0.6639, 0.0118], ["C", 0.3319, 0.9981, 0.0114], ["C", 0.1628, 0.1675, 0.0117], ["C", 0.336, 0.5004, 0.0124], ["C", 0.4985, 0.8343, 0.0118], ["C", 0.4951, 0.3292, 0.0108], ["C", 0.6647, 0.666, 0.0109], ["C", 0.8314, 0.9997, 0.0124], ["C", 0.6678, 0.1686, 0.0112], ["C", 0.8312, 0.4984, 0.0112], ["C", 0.0025, 0.8349, 0.0113], ["C", 0.0012, 0.3358, 0.0118], ["Si", 0.1669, 0.6661, 0.047], ["Si", 0.3334, 0.9995, 0.0467], ["Si", 0.1658, 0.1672, 0.0469], ["Si", 0.3335, 0.4993, 0.0474], ["Si", 0.4997, 0.8344, 0.047], ["Si", 0.498, 0.3314, 0.0466], ["Si", 0.6655, 0.6664, 0.0477], ["Si", 0.833, 0.0007, 0.0473], ["Si", 0.6662, 0.1666, 0.0466], ["Si", 0.833, 0.4988, 0.0476], ["Si", 0.0014, 0.8344, 0.0476], ["Si", 0.0008, 0.3339, 0.047], ["C", 0.1667, 0.5, 0.059], ["C", 0.3333, 0.8333, 0.059], ["C", 0.1667, 1.0, 0.059], ["C", 0.3333, 0.3333, 0.059], ["C", 0.5, 0.6667, 0.059], ["C", 0.5, 0.1667, 0.059], ["C", 0.6667, 0.5, 0.059], ["C", 0.8333, 0.8333, 0.059], ["C", 0.6667, 1.0, 0.059], ["C", 0.8333, 0.3333, 0.059], ["C", 0.0, 0.6667, 0.059], ["C", 0.0, 0.1667, 0.059], ["Si", 0.1667, 0.5, 0.0945], ["Si", 0.3333, 0.8333, 0.0945], ["Si", 0.1667, 1.0, 0.0945], ["Si", 0.3333, 0.3333, 0.0945], ["Si", 0.5, 0.6667, 0.0945], ["Si", 0.5, 0.1667, 0.0945], ["Si", 0.6667, 0.5, 0.0945], ["Si", 0.8333, 0.8333, 0.0945], ["Si", 0.6667, 1.0, 0.0945], ["Si", 0.8333, 0.3333, 0.0945], ["Si", 0.0, 0.6667, 0.0945], ["Si", 0.0, 0.1667, 0.0945], ["C", 0.1667, 0.6667, 0.1063], ["C", 0.3333, 0.0, 0.1063], ["C", 0.1667, 0.1667, 0.1063], ["C", 0.3333, 0.5, 0.1063], ["C", 0.5, 0.8333, 0.1063], ["C", 0.5, 0.3333, 0.1063], ["C", 0.6667, 0.6667, 0.1063], ["C", 0.8333, 0.0, 0.1063], ["C", 0.6667, 0.1667, 0.1063], ["C", 0.8333, 0.5, 0.1063], ["C", 0.0, 0.8333, 0.1063], ["C", 0.0, 0.3333, 0.1063], ["Si", 0.1667, 0.6667, 0.1417], ["Si", 0.3333, 0.0, 0.1417], ["Si", 0.1667, 0.1667, 0.1417], ["Si", 0.3333, 0.5, 0.1417], ["Si", 0.5, 0.8333, 0.1417], ["Si", 0.5, 0.3333, 0.1417], ["Si", 0.6667, 0.6667, 0.1417], ["Si", 0.8333, 0.0, 0.1417], ["Si", 0.6667, 0.1667, 0.1417], ["Si", 0.8333, 0.5, 0.1417], ["Si", 0.0, 0.8333, 0.1417], ["Si", 0.0, 0.3333, 0.1417], ["C", 1.0, 0.5, 0.1534], ["C", 0.1667, 0.8333, 0.1534], ["C", 0.0, 0.0, 0.1534], ["C", 0.1667, 0.3333, 0.1534], ["C", 0.3333, 0.6667, 0.1534], ["C", 0.3333, 0.1667, 0.1534], ["C", 0.5, 0.5, 0.1534], ["C", 0.6667, 0.8333, 0.1534], ["C", 0.5, 1.0, 0.1534], ["C", 0.6667, 0.3333, 0.1534], ["C", 0.8333, 0.6667, 0.1534], ["C", 0.8333, 0.1667, 0.1534], ["Si", 1.0, 0.5, 0.189], ["Si", 0.1667, 0.8333, 0.189], ["Si", 0.0, 0.0, 0.189], ["Si", 0.1667, 0.3333, 0.189], ["Si", 0.3333, 0.6667, 0.189], ["Si", 0.3333, 0.1667, 0.189], ["Si", 0.5, 0.5, 0.189], ["Si", 0.6667, 0.8333, 0.189], ["Si", 0.5, 1.0, 0.189], ["Si", 0.6667, 0.3333, 0.189], ["Si", 0.8333, 0.6667, 0.189], ["Si", 0.8333, 0.1667, 0.189], ["C", 0.1667, 0.6667, 0.2008], ["C", 0.3333, 0.0, 0.2008], ["C", 0.1667, 0.1667, 0.2008], ["C", 0.3333, 0.5, 0.2008], ["C", 0.5, 0.8333, 0.2008], ["C", 0.5, 0.3333, 0.2008], ["C", 0.6667, 0.6667, 0.2008], ["C", 0.8333, 0.0, 0.2008], ["C", 0.6667, 0.1667, 0.2008], ["C", 0.8333, 0.5, 0.2008], ["C", 0.0, 0.8333, 0.2008], ["C", 0.0, 0.3333, 0.2008], ["H", 0.1667, 0.6667, 0.2209], ["H", 0.3333, 0.0, 0.2209], ["H", 0.1667, 0.1667, 0.2209], ["H", 0.3333, 0.5, 0.2209], ["H", 0.5, 0.8333, 0.2209], ["H", 0.5, 0.3333, 0.2209], ["H", 0.6667, 0.6667, 0.2209], ["H", 0.8333, 0.0, 0.2209], ["H", 0.6667, 0.1667, 0.2209], ["H", 0.8333, 0.5, 0.2209], ["H", 0.0, 0.8333, 0.2209], ["H", 0.0, 0.3333, 0.2209], ["Ca", 0.3816, 0.0073, 0.5676], ["Ca", 0.7179, 0.8077, 0.6159], ["Ca", 0.2694, 0.09, 0.6208], ["O", 0.1947, 0.8407, 0.6007], ["Ca", 0.5072, 0.0812, 0.8893], ["O", 0.4138, 0.2676, 0.6487], ["Ca", 0.1342, 0.4754, 0.7506], ["Ca", 0.8921, 0.1385, 0.8895], ["Ca", 0.8181, 0.401, 0.8861], ["Ca", 0.1863, 0.5259, 0.6747], ["O", 0.9873, 0.9952, 0.9696], ["O", 0.8221, 0.9479, 0.5828], ["O", 0.1813, 0.3376, 0.5463], ["O", 0.3921, 0.8808, 0.6935], ["O", 0.4949, 0.4963, 0.9679], ["O", 0.7262, 0.1707, 0.8678], ["Ca", 0.9935, 0.8625, 0.5704], ["O", 0.0112, 0.0259, 0.9103], ["O", 0.962, 0.9039, 0.6254], ["O", 0.5069, 0.0081, 0.9685], ["O", 0.9469, 0.5995, 0.9185], ["O", 0.8249, 0.1485, 0.546], ["O", 0.335, 0.1527, 0.5449], ["O", 0.0124, 0.0195, 0.5444], ["Ca", 0.6183, 0.1738, 0.8328], ["O", 0.262, 0.6989, 0.7541], ["Ca", 0.6243, 0.3905, 0.6209], ["O", 0.0052, 0.3372, 0.656], ["Ca", 0.2198, 0.7626, 0.7192], ["O", 0.7437, 0.4186, 0.8236], ["O", 0.4279, 0.1727, 0.8553], ["O", 0.8492, 0.6876, 0.5447], ["O", 0.2051, 0.5953, 0.9229], ["Ca", 0.9472, 0.1162, 0.6334], ["Ca", 0.6212, 0.0634, 0.6169], ["O", 0.1675, 0.8158, 0.9687], ["Ca", 0.5482, 0.434, 0.8514], ["O", 0.4789, 0.6777, 0.9286], ["Ca", 0.3476, 0.3148, 0.569], ["O", 0.0785, 0.8567, 0.8679], ["Ti", 0.3546, 0.5122, 0.9488], ["Ca", 0.5571, 0.4407, 0.6759], ["O", 0.7096, 0.9583, 0.6435], ["Ca", 0.2766, 0.7296, 0.7945], ["O", 0.3234, 0.6741, 0.5445], ["O", 0.8523, 0.1726, 0.9699], ["O", 0.0963, 0.4607, 0.7923], ["Ca", 0.2522, 0.4701, 0.8901], ["O", 0.7508, 0.5748, 0.8722], ["O", 0.0592, 0.534, 0.8657], ["Ca", 0.5194, 0.8218, 0.6682], ["Ca", 0.1719, 0.7403, 0.8913], ["Ca", 0.7223, 0.5133, 0.9392], ["O", 0.6593, 0.3384, 0.9682], ["Ca", 0.4507, 0.0896, 0.6753], ["O", 0.7705, 0.7374, 0.9302], ["Ca", 0.8499, 0.4004, 0.6821], ["O", 0.9868, 0.4978, 0.9687], ["O", 0.9822, 0.4784, 0.5452], ["O", 0.4525, 0.9097, 0.8191], ["O", 0.4163, 0.5742, 0.6647], ["O", 0.3069, 0.0007, 0.9171], ["Ca", 0.3455, 0.4406, 0.6279], ["O", 0.3103, 0.3746, 0.9244], ["Ca", 0.1095, 0.9409, 0.9432], ["Ca", 0.689, 0.5288, 0.5678], ["O", 0.5401, 0.9999, 0.5439], ["Ca", 0.0014, 0.4368, 0.6199], ["O", 0.0695, 0.5216, 0.7103], ["Ca", 0.4223, 0.2331, 0.9366], ["O", 0.8615, 0.2208, 0.6027], ["O", 0.4935, 0.1765, 0.5999], ["O", 0.9391, 0.323, 0.92], ["Ca", 0.3525, 0.8304, 0.9445], ["O", 0.376, 0.8587, 0.872], ["O", 0.6612, 0.838, 0.9701], ["O", 0.1113, 0.2588, 0.869], ["O", 0.6295, 0.3, 0.9152], ["O", 0.549, 0.8863, 0.5886], ["O", 0.3343, 0.6533, 0.9703], ["Ca", 0.9411, 0.6404, 0.8459], ["Ti", 0.0232, 0.5019, 0.9348], ["Ca", 0.0221, 0.1787, 0.9445], ["O", 0.8537, 0.5171, 0.5993], ["Ca", 0.453, 0.6501, 0.5722], ["O", 0.2958, 0.1397, 0.9691], ["Ca", 0.1428, 0.6505, 0.5672], ["O", 0.1673, 0.8394, 0.546], ["O", 0.5475, 0.5424, 0.6022], ["Ca", 0.139, 0.4205, 0.8386], ["Ca", 0.0128, 0.1793, 0.5723], ["O", 0.7674, 0.5184, 0.6553], ["O", 0.6199, 0.2857, 0.6917], ["Ti", 0.6635, 0.8206, 0.9364], ["O", 0.6966, 0.9836, 0.9193], ["Ca", 0.4915, 0.789, 0.8497], ["Ca", 0.1876, 0.0991, 0.882], ["Ti", 0.6877, 0.9635, 0.5631], ["Ca", 0.8057, 0.3214, 0.5693], ["O", 0.6468, 0.8107, 0.5436], ["Ca", 0.274, 0.9266, 0.8402], ["O", 0.6565, 0.3412, 0.5449], ["Ti", 0.2713, 0.7641, 0.6221], ["O", 0.1856, 0.3619, 0.9692], ["O", 0.1301, 0.6589, 0.6449], ["O", 0.0868, 0.7274, 0.812], ["O", 0.4997, 0.5054, 0.5454], ["O", 0.1917, 0.2358, 0.6046], ["Ca", 0.6964, 0.1734, 0.9443], ["O", 0.4133, 0.9172, 0.6397], ["Ca", 0.9236, 0.5146, 0.7966], ["Ca", 0.8838, 0.7797, 0.8944], ["Ca", 0.9454, 0.6941, 0.6322], ["O", 0.3867, 0.5441, 0.8518], ["O", 0.2616, 0.6045, 0.605]]}, "definitions": "The barrier for holes is the channel's valence edge less the insulator's, and that for electrons is the insulator's conduction edge less the channel's. By our own rule, the glass's valence edge passes over one filled level for every 20 anions, which in oxides usually puts it 0.2 to 0.7 eV under the highest, and with nitrogen can put it further. Its conduction edge passes over up to as many empty levels that are spread over fewer than ten atoms.", "run_times": ["r²SCAN and HSE06 on the channel's crystal (8 atoms): 8 s on 16 vCPUs (Intel Xeon).", "melt, quench and vibrations of the glass with PET-MAD, 6 runs (111 atoms): 1,732 to 2,716 s each on 4 vCPUs (AMD EPYC).", "r²SCAN relaxation of the glass in the DFT code, 6 runs (111 atoms): 179 to 905 s each on 16 vCPUs (AMD EPYC, Intel Xeon).", "levels of the glass in the DFT code, once with HSE06 and twice with dielectric-dependent PBE0, 6 runs (111 atoms): 322 to 763 s each on 16 vCPUs (AMD EPYC, Intel Xeon).", "melt and quench of the insulator on the channel with PET-MAD, 10 runs (283 atoms): 867 to 1,650 s each on 16 vCPUs (AMD EPYC, Intel Xeon).", "r²SCAN relaxation of the stack in the DFT code, 10 runs (379 atoms): 303 to 1,277 s each on 16 vCPUs (AMD EPYC, Intel Xeon)."]}